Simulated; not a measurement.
{"material": "amorphous Ta₀.₉Sr₀.₁O₂.₃₅ on GaN", "family": "amorphous insulators on GaN and silicon carbide", "design": {"channel": "GaN", "host": "Ta", "guest": "Sr", "share": 0.1, "nitrogen": 0}, "what": "one periodic stack of amorphous Ta₀.₉Sr₀.₁O₂.₃₅ and GaN(0001), with two interfaces", "formula": "Ga120Sr3Ta28H18N120O82", "method": "Quenched from the melt with the learned potential PET-MAD, and partly relaxed in r²SCAN with the channel's inner planes held. The barriers use this stack's line-up, HSE06 edges for the channel, and dielectric-dependent PBE0 edges for the vibrating glass. The channel is two mirrored halves, whose backs are capped with hydrogen and face each other across a gap.", "check_against_measurements": {"summary": "Barriers for holes were compared with 18 photoemission values from three groups, mostly of simple oxides on GaN. A change of insulator within one group's values was 0.63 eV off, against 1.03 eV for predicting no change, but among the metal oxides alone it was hardly better than predicting no change. Barriers for electrons failed the same check (1.6 eV off, no better than no change), and oxynitrides, the interface's own dipole and the other properties are unchecked.", "properties": {"barrier for holes": {"bar": "missed, with an error in a change of 0.63 eV, where 0.5 was allowed and predicting no change gives 1.03", "least_change_taken_as_resolved": "0.65 eV"}}, "failed": {"barrier for electrons": "an error in a change of 1.63 eV, against a bar of 0.50 and 1.60 for predicting no change"}}, "known_limit": "Against 12 measured cases on GaN and SiC, ten of this method's conduction edges were within about 0.8 eV, as often high as low. MgO's was about 3 eV too low, and that of an oxide of Al and Ti 1.5 eV too high. So a change in the barrier for electrons between insulators was no better than predicting none.", "caveats": ["By our own rule, a cell is partly crystallised if its cations' strongest Bragg peak is over half a perfect crystal's. Glassy ones have 0.15 to 0.4 of it, and some lie between.", "The hybrid's gaps of these glasses can miss those of real films by about 2 eV either way. Silica's is 9.9 eV against a measured 8.9 (Afanas'ev and Stesmans, 2000), and MgO's barriers on GaN are 2.3 eV for holes and 0.1 for electrons, against a measured 1.2 and 2.8 (Supardan and colleagues, 2019)."], "against_photoemission": "This very pair wasn't compared. In the check's Ta₂O₅ on GaN, the insulator's conduction edge over the channel's valence edge is 0.78 eV above one group's measured value, and the barrier for holes is 0.44 eV above one group's measured value. This design may miss by another amount.", "quench_ps": 13.8, "partly_crystallised": false, "strongest_bragg_peak_of_the_cations": 0.213, "barriers_ev": {"electrons": 1.483, "holes": 1.096}, "r2scan_gap_at_one_k_point_ev": 2.276, "largest_force_left_ev_angstrom": 0.061, "structure_from_learned_potential": {"lattice_angstrom": [[9.567, 5.524, 0.0], [-9.567, 5.524, 0.0], [0.0, 0.0, 46.94]], "sites_fractional": [["Ga", 0.9912, 0.4972, 0.5957], ["Ga", 0.168, 0.8327, 0.5993], ["Ga", 0.0021, 0.9991, 0.5966], ["Ga", 0.1638, 0.3461, 0.5993], ["Ga", 0.337, 0.6708, 0.5994], ["Ga", 0.3322, 0.1699, 0.5977], ["Ga", 0.4999, 0.5003, 0.596], ["Ga", 0.6684, 0.8345, 0.5969], ["Ga", 0.4998, 1.0, 0.5979], ["Ga", 0.6654, 0.3306, 0.5945], ["Ga", 0.8284, 0.6622, 0.5982], ["Ga", 0.8333, 0.1618, 0.5997], ["N", 0.1655, 0.664, 0.5851], ["N", 0.3323, 0.0017, 0.5843], ["N", 0.1662, 0.1747, 0.5858], ["N", 0.3337, 0.504, 0.5844], ["N", 0.5029, 0.8365, 0.5839], ["N", 0.4983, 0.3332, 0.5831], ["N", 0.6671, 0.6683, 0.5832], ["N", 0.8354, 0.9995, 0.5837], ["N", 0.6686, 0.1629, 0.5842], ["N", 0.8281, 0.5001, 0.5821], ["N", 0.9996, 0.8292, 0.5851], ["N", 0.9926, 0.3297, 0.5839], ["Ga", 0.1672, 0.6667, 0.5431], ["Ga", 0.3332, 0.0, 0.5428], ["Ga", 0.1669, 0.1686, 0.5431], ["Ga", 0.333, 0.5009, 0.5428], ["Ga", 0.5004, 0.8336, 0.5425], ["Ga", 0.4995, 0.3333, 0.5419], ["Ga", 0.6673, 0.6672, 0.5422], ["Ga", 0.8333, 0.0002, 0.5424], ["Ga", 0.6674, 0.1652, 0.5425], ["Ga", 0.8329, 0.5006, 0.5414], ["Ga", 0.0, 0.832, 0.5429], ["Ga", 0.9986, 0.332, 0.5426], ["N", 0.0, 0.5, 0.5288], ["N", 0.1667, 0.8333, 0.5288], ["N", 0.0, 0.0, 0.5288], ["N", 0.1667, 0.3333, 0.5288], ["N", 0.3333, 0.6667, 0.5288], ["N", 0.3333, 0.1667, 0.5288], ["N", 0.5, 0.5, 0.5288], ["N", 0.6667, 0.8333, 0.5288], ["N", 0.5, 0.0, 0.5288], ["N", 0.6667, 0.3333, 0.5288], ["N", 0.8333, 0.6667, 0.5288], ["N", 0.8333, 0.1667, 0.5288], ["Ga", 0.0, 0.5, 0.4871], ["Ga", 0.1667, 0.8333, 0.4871], ["Ga", 0.0, 0.0, 0.4871], ["Ga", 0.1667, 0.3333, 0.4871], ["Ga", 0.3333, 0.6667, 0.4871], ["Ga", 0.3333, 0.1667, 0.4871], ["Ga", 0.5, 0.5, 0.4871], ["Ga", 0.6667, 0.8333, 0.4871], ["Ga", 0.5, 0.0, 0.4871], ["Ga", 0.6667, 0.3333, 0.4871], ["Ga", 0.8333, 0.6667, 0.4871], ["Ga", 0.8333, 0.1667, 0.4871], ["N", 0.1667, 0.6667, 0.4734], ["N", 0.3333, 1.0, 0.4734], ["N", 0.1667, 0.1667, 0.4734], ["N", 0.3333, 0.5, 0.4734], ["N", 0.5, 0.8333, 0.4734], ["N", 0.5, 0.3333, 0.4734], ["N", 0.6667, 0.6667, 0.4734], ["N", 0.8333, 1.0, 0.4734], ["N", 0.6667, 0.1667, 0.4734], ["N", 0.8333, 0.5, 0.4734], ["N", 0.0, 0.8333, 0.4734], ["N", 1.0, 0.3333, 0.4734], ["Ga", 0.1667, 0.6667, 0.4317], ["Ga", 0.3333, 1.0, 0.4317], ["Ga", 0.1667, 0.1667, 0.4317], ["Ga", 0.3333, 0.5, 0.4317], ["Ga", 0.5, 0.8333, 0.4317], ["Ga", 0.5, 0.3333, 0.4317], ["Ga", 0.6667, 0.6667, 0.4317], ["Ga", 0.8333, 1.0, 0.4317], ["Ga", 0.6667, 0.1667, 0.4317], ["Ga", 0.8333, 0.5, 0.4317], ["Ga", 0.0, 0.8333, 0.4317], ["Ga", 1.0, 0.3333, 0.4317], ["N", 0.0, 0.5, 0.4181], ["N", 0.1667, 0.8333, 0.4181], ["N", 0.0, 0.0, 0.4181], ["N", 0.1667, 0.3333, 0.4181], ["N", 0.3333, 0.6667, 0.4181], ["N", 0.3333, 0.1667, 0.4181], ["N", 0.5, 0.5, 0.4181], ["N", 0.6667, 0.8333, 0.4181], ["N", 0.5, 0.0, 0.4181], ["N", 0.6667, 0.3333, 0.4181], ["N", 0.8333, 0.6667, 0.4181], ["N", 0.8333, 0.1667, 0.4181], ["Ga", 0.0, 0.5, 0.3764], ["Ga", 0.1667, 0.8333, 0.3764], ["Ga", 0.0, 0.0, 0.3764], ["Ga", 0.1667, 0.3333, 0.3764], ["Ga", 0.3333, 0.6667, 0.3764], ["Ga", 0.3333, 0.1667, 0.3764], ["Ga", 0.5, 0.5, 0.3764], ["Ga", 0.6667, 0.8333, 0.3764], ["Ga", 0.5, 0.0, 0.3764], ["Ga", 0.6667, 0.3333, 0.3764], ["Ga", 0.8333, 0.6667, 0.3764], ["Ga", 0.8333, 0.1667, 0.3764], ["N", 0.1667, 0.6667, 0.3628], ["N", 0.3333, 1.0, 0.3628], ["N", 0.1667, 0.1667, 0.3628], ["N", 0.3333, 0.5, 0.3628], ["N", 0.5, 0.8333, 0.3628], ["N", 0.5, 0.3333, 0.3628], ["N", 0.6667, 0.6667, 0.3628], ["N", 0.8333, 1.0, 0.3628], ["N", 0.6667, 0.1667, 0.3628], ["N", 0.8333, 0.5, 0.3628], ["N", 0.0, 0.8333, 0.3628], ["N", 1.0, 0.3333, 0.3628], ["H", 0.3333, 1.0, 0.341], ["H", 0.1667, 0.1667, 0.341], ["H", 0.3333, 0.5, 0.341], ["H", 0.5, 0.8333, 0.341], ["H", 0.6667, 0.6667, 0.341], ["H", 0.6667, 0.1667, 0.341], ["H", 0.8333, 0.5, 0.341], ["H", 0.0, 0.8333, 0.341], ["H", 1.0, 0.3333, 0.341], ["Ga", 0.0029, 0.5016, 0.0023], ["Ga", 0.1674, 0.834, 0.0013], ["Ga", 0.0012, 0.0037, 0.0008], ["Ga", 0.169, 0.3341, 0.0009], ["Ga", 0.3348, 0.6716, 0.0015], ["Ga", 0.3351, 0.1681, 0.0007], ["Ga", 0.5055, 0.5066, 0.9974], ["Ga", 0.6733, 0.8362, 1.0], ["Ga", 0.5054, 0.0051, 0.0004], ["Ga", 0.6705, 0.3364, 0.999], ["Ga", 0.834, 0.6658, 0.001], ["Ga", 0.8334, 0.1679, 0.9998], ["N", 0.1678, 0.6684, 0.0151], ["N", 0.3371, 0.0022, 0.0137], ["N", 0.1699, 0.1686, 0.0149], ["N", 0.3374, 0.504, 0.0127], ["N", 0.5063, 0.8383, 0.0132], ["N", 0.5032, 0.338, 0.0119], ["N", 0.6688, 0.6681, 0.0141], ["N", 0.835, 0.0036, 0.014], ["N", 0.6675, 0.1702, 0.0139], ["N", 0.8343, 0.5002, 0.0146], ["N", 0.0002, 0.8348, 0.0133], ["N", 0.0013, 0.3329, 0.0136], ["Ga", 0.1668, 0.6669, 0.0561], ["Ga", 0.3342, 0.0006, 0.0554], ["Ga", 0.1672, 0.1669, 0.0557], ["Ga", 0.3346, 0.5004, 0.0548], ["Ga", 0.5016, 0.8345, 0.0552], ["Ga", 0.501, 0.3347, 0.0544], ["Ga", 0.6665, 0.6664, 0.0552], ["Ga", 0.8334, 0.0005, 0.0553], ["Ga", 0.6668, 0.1674, 0.0553], ["Ga", 0.8328, 0.4997, 0.0556], ["Ga", 0.9998, 0.8335, 0.0552], ["Ga", 0.0, 0.3327, 0.0553], ["N", 0.0, 0.5, 0.069], ["N", 0.1667, 0.8333, 0.069], ["N", 0.0, 0.0, 0.069], ["N", 0.1667, 0.3333, 0.069], ["N", 0.3333, 0.6667, 0.069], ["N", 0.3333, 0.1667, 0.069], ["N", 0.5, 0.5, 0.069], ["N", 0.6667, 0.8333, 0.069], ["N", 0.5, 0.0, 0.069], ["N", 0.6667, 0.3333, 0.069], ["N", 0.8333, 0.6667, 0.069], ["N", 0.8333, 0.1667, 0.069], ["Ga", 0.0, 0.5, 0.1107], ["Ga", 0.1667, 0.8333, 0.1107], ["Ga", 0.0, 0.0, 0.1107], ["Ga", 0.1667, 0.3333, 0.1107], ["Ga", 0.3333, 0.6667, 0.1107], ["Ga", 0.3333, 0.1667, 0.1107], ["Ga", 0.5, 0.5, 0.1107], ["Ga", 0.6667, 0.8333, 0.1107], ["Ga", 0.5, 0.0, 0.1107], ["Ga", 0.6667, 0.3333, 0.1107], ["Ga", 0.8333, 0.6667, 0.1107], ["Ga", 0.8333, 0.1667, 0.1107], ["N", 0.1667, 0.6667, 0.1243], ["N", 0.3333, 1.0, 0.1243], ["N", 0.1667, 0.1667, 0.1243], ["N", 0.3333, 0.5, 0.1243], ["N", 0.5, 0.8333, 0.1243], ["N", 0.5, 0.3333, 0.1243], ["N", 0.6667, 0.6667, 0.1243], ["N", 0.8333, 1.0, 0.1243], ["N", 0.6667, 0.1667, 0.1243], ["N", 0.8333, 0.5, 0.1243], ["N", 0.0, 0.8333, 0.1243], ["N", 1.0, 0.3333, 0.1243], ["Ga", 0.1667, 0.6667, 0.166], ["Ga", 0.3333, 1.0, 0.166], ["Ga", 0.1667, 0.1667, 0.166], ["Ga", 0.3333, 0.5, 0.166], ["Ga", 0.5, 0.8333, 0.166], ["Ga", 0.5, 0.3333, 0.166], ["Ga", 0.6667, 0.6667, 0.166], ["Ga", 0.8333, 1.0, 0.166], ["Ga", 0.6667, 0.1667, 0.166], ["Ga", 0.8333, 0.5, 0.166], ["Ga", 0.0, 0.8333, 0.166], ["Ga", 1.0, 0.3333, 0.166], ["N", 0.0, 0.5, 0.1796], ["N", 0.1667, 0.8333, 0.1796], ["N", 0.0, 0.0, 0.1796], ["N", 0.1667, 0.3333, 0.1796], ["N", 0.3333, 0.6667, 0.1796], ["N", 0.3333, 0.1667, 0.1796], ["N", 0.5, 0.5, 0.1796], ["N", 0.6667, 0.8333, 0.1796], ["N", 0.5, 0.0, 0.1796], ["N", 0.6667, 0.3333, 0.1796], ["N", 0.8333, 0.6667, 0.1796], ["N", 0.8333, 0.1667, 0.1796], ["Ga", 0.0, 0.5, 0.2213], ["Ga", 0.1667, 0.8333, 0.2213], ["Ga", 0.0, 0.0, 0.2213], ["Ga", 0.1667, 0.3333, 0.2213], ["Ga", 0.3333, 0.6667, 0.2213], ["Ga", 0.3333, 0.1667, 0.2213], ["Ga", 0.5, 0.5, 0.2213], ["Ga", 0.6667, 0.8333, 0.2213], ["Ga", 0.5, 0.0, 0.2213], ["Ga", 0.6667, 0.3333, 0.2213], ["Ga", 0.8333, 0.6667, 0.2213], ["Ga", 0.8333, 0.1667, 0.2213], ["N", 0.1667, 0.6667, 0.235], ["N", 0.3333, 1.0, 0.235], ["N", 0.1667, 0.1667, 0.235], ["N", 0.3333, 0.5, 0.235], ["N", 0.5, 0.8333, 0.235], ["N", 0.5, 0.3333, 0.235], ["N", 0.6667, 0.6667, 0.235], ["N", 0.8333, 1.0, 0.235], ["N", 0.6667, 0.1667, 0.235], ["N", 0.8333, 0.5, 0.235], ["N", 0.0, 0.8333, 0.235], ["N", 1.0, 0.3333, 0.235], ["H", 0.3333, 1.0, 0.2567], ["H", 0.1667, 0.1667, 0.2567], ["H", 0.3333, 0.5, 0.2567], ["H", 0.5, 0.8333, 0.2567], ["H", 0.6667, 0.6667, 0.2567], ["H", 0.6667, 0.1667, 0.2567], ["H", 0.8333, 0.5, 0.2567], ["H", 0.0, 0.8333, 0.2567], ["H", 1.0, 0.3333, 0.2567], ["O", 0.9292, 0.4776, 0.6336], ["O", 0.9614, 0.8006, 0.806], ["O", 0.9909, 0.7614, 0.7042], ["O", 0.1275, 0.0154, 0.7734], ["O", 0.7226, 0.0588, 0.9076], ["O", 0.3771, 0.7628, 0.9108], ["O", 0.2591, 0.4608, 0.7189], ["Ta", 0.1734, 0.1687, 0.9426], ["O", 0.2649, 0.8957, 0.8151], ["Ta", 0.7562, 0.4565, 0.6618], ["O", 0.7274, 0.8013, 0.7901], ["O", 0.7064, 0.8271, 0.9616], ["Ta", 0.839, 0.0748, 0.8738], ["O", 0.6974, 0.8345, 0.6367], ["O", 0.5278, 0.1446, 0.9049], ["O", 0.9137, 0.0813, 0.7916], ["O", 0.6768, 0.3894, 0.7989], ["Ta", 0.3945, 0.0528, 0.8769], ["O", 0.4521, 0.5795, 0.7991], ["Ta", 0.6878, 0.691, 0.9362], ["O", 0.3527, 0.1863, 0.637], ["O", 0.9241, 0.3576, 0.8046], ["O", 0.6226, 0.5727, 0.8573], ["Sr", 0.2083, 0.5108, 0.8162], ["O", 0.5293, 0.5442, 0.9583], ["Ta", 0.0473, 0.8412, 0.8998], ["O", 0.7711, 0.2939, 0.7503], ["O", 0.9924, 0.508, 0.9633], ["O", 0.3833, 0.7326, 0.6366], ["O", 0.6737, 0.1367, 0.7991], ["Ta", 0.1557, 0.2008, 0.8748], ["O", 0.7091, 0.5237, 0.9129], ["O", 0.3098, 0.2848, 0.7876], ["O", 0.0753, 0.6226, 0.8314], ["O", 0.9848, 0.0461, 0.8573], ["O", 0.5668, 0.6934, 0.9083], ["O", 0.5956, 0.3051, 0.6829], ["O", 0.4963, 0.6283, 0.6851], ["O", 0.9991, 0.2062, 0.8955], ["O", 0.3868, 0.6364, 0.857], ["Ta", 0.8152, 0.1549, 0.7684], ["Ta", 0.683, 0.3955, 0.7583], ["O", 0.0319, 0.3378, 0.6884], ["O", 0.1795, 0.327, 0.9617], ["O", 0.8625, 0.7981, 0.9122], ["O", 0.8239, 0.3476, 0.9153], ["O", 0.1876, 0.8381, 0.9625], ["Sr", 0.3249, 0.5267, 0.929], ["O", 0.694, 0.3391, 0.9595], ["O", 0.8003, 0.1898, 0.8516], ["O", 0.0167, 0.0346, 0.9626], ["O", 0.175, 0.644, 0.6757], ["O", 0.8881, 0.8797, 0.7431], ["Ta", 0.0549, 0.4699, 0.6619], ["Ta", 0.1096, 0.2682, 0.7157], ["O", 0.6895, 0.888, 0.8649], ["Ta", 0.7616, 0.5677, 0.8741], ["Ta", 0.4985, 0.7834, 0.878], ["O", 0.334, 0.7022, 0.963], ["Ta", 0.4747, 0.1561, 0.6584], ["O", 0.4968, 0.0131, 0.6379], ["O", 0.5099, 0.5211, 0.6347], ["O", 0.2295, 0.1982, 0.727], ["O", 0.8877, 0.4561, 0.6847], ["O", 0.706, 0.573, 0.6864], ["O", 0.2122, 0.3371, 0.8482], ["Ta", 0.8841, 0.0028, 0.6599], ["O", 0.6521, 0.3062, 0.6335], ["O", 0.504, 0.0102, 0.9581], ["O", 0.7947, 0.1584, 0.9617], ["O", 0.1483, 0.4218, 0.6341], ["O", 0.2562, 0.2985, 0.9098], ["O", 0.9353, 0.7343, 0.8644], ["O", 0.3201, 0.1741, 0.8677], ["O", 0.9919, 0.2392, 0.7456], ["O", 0.8164, 0.6349, 0.9614], ["Ta", 0.3278, 0.8262, 0.6622], ["O", 0.3174, 0.1642, 0.9612], ["O", 0.7767, 0.5767, 0.744], ["O", 0.5058, 0.142, 0.8379], ["O", 0.7872, 0.6214, 0.6372], ["O", 0.7645, 0.4213, 0.8551], ["Ta", 0.302, 0.1659, 0.7614], ["O", 0.1748, 0.9051, 0.8655], ["Ta", 0.8302, 0.7307, 0.7155], ["Ta", 0.3398, 0.8554, 0.9416], ["O", 0.5032, 0.3084, 0.7463], ["O", 0.4449, 0.9176, 0.8645], ["O", 0.2704, 0.9282, 0.911], ["O", 0.0021, 0.9838, 0.636], ["O", 0.7851, 0.8339, 0.6849], ["Ta", 0.8614, 0.5061, 0.939], ["O", 0.4087, 0.8001, 0.6986], ["O", 0.6939, 0.9962, 0.7529], ["O", 0.0066, 0.6646, 0.9159], ["O", 0.1081, 0.0326, 0.9096], ["O", 0.3633, 0.6951, 0.7566], ["Ta", 0.7658, 0.3007, 0.824], ["O", 0.3647, 0.0067, 0.682], ["O", 0.8476, 0.1279, 0.639], ["O", 0.4147, 0.0789, 0.7752], ["O", 0.5749, 0.691, 0.7392], ["Sr", 0.4524, 0.3827, 0.8285], ["Ta", 0.4056, 0.6543, 0.7196], ["Ta", 0.6314, 0.6612, 0.6591], ["O", 0.198, 0.8358, 0.6375], ["Ta", 0.4583, 0.0082, 0.8066], ["O", 0.4969, 0.8625, 0.8016], ["Ta", 0.0855, 0.7883, 0.8315], ["Ta", 0.692, 0.175, 0.9323], ["O", 0.0038, 0.1038, 0.6899], ["Ta", 0.5381, 0.7379, 0.7785], ["Ta", 0.9235, 0.9207, 0.7815]]}, "structure_after_r2scan": {"lattice_angstrom": [[9.567, 5.524, 0.0], [-9.567, 5.524, 0.0], [0.0, 0.0, 46.94]], "sites_fractional": [["Ga", 0.9918, 0.4962, 0.5958], ["Ga", 0.1677, 0.8312, 0.5993], ["Ga", 0.0018, 0.9982, 0.597], ["Ga", 0.1641, 0.346, 0.5989], ["Ga", 0.3363, 0.6691, 0.5994], ["Ga", 0.3326, 0.1689, 0.5977], ["Ga", 0.5, 0.4995, 0.596], ["Ga", 0.6679, 0.8329, 0.5972], ["Ga", 0.4998, 0.9989, 0.5977], ["Ga", 0.666, 0.3297, 0.5945], ["Ga", 0.8281, 0.6606, 0.5983], ["Ga", 0.8331, 0.1602, 0.5997], ["N", 0.1655, 0.663, 0.5849], ["N", 0.3321, 0.0007, 0.5844], ["N", 0.1662, 0.1737, 0.586], ["N", 0.3343, 0.5033, 0.5841], ["N", 0.5029, 0.8354, 0.5839], ["N", 0.4988, 0.3324, 0.5831], ["N", 0.6674, 0.6675, 0.5833], ["N", 0.8352, 0.9981, 0.5839], ["N", 0.6688, 0.162, 0.5841], ["N", 0.8285, 0.4992, 0.5821], ["N", 0.9993, 0.8286, 0.5853], ["N", 0.9921, 0.3284, 0.5839], ["Ga", 0.1673, 0.6667, 0.5431], ["Ga", 0.3332, 0.9999, 0.5428], ["Ga", 0.1669, 0.1685, 0.5432], ["Ga", 0.3332, 0.5009, 0.5427], ["Ga", 0.5005, 0.8336, 0.5426], ["Ga", 0.4996, 0.3333, 0.542], ["Ga", 0.6674, 0.6672, 0.5423], ["Ga", 0.8333, 0.0, 0.5426], ["Ga", 0.6675, 0.1651, 0.5425], ["Ga", 0.8329, 0.5006, 0.5415], ["Ga", 0.9999, 0.8319, 0.5431], ["Ga", 0.9984, 0.3319, 0.5426], ["N", 0.0, 0.5, 0.5288], ["N", 0.1667, 0.8333, 0.5288], ["N", 0.0, 0.0, 0.5288], ["N", 0.1667, 0.3333, 0.5288], ["N", 0.3333, 0.6667, 0.5288], ["N", 0.3333, 0.1667, 0.5288], ["N", 0.5, 0.5, 0.5288], ["N", 0.6667, 0.8333, 0.5288], ["N", 0.5, 0.0, 0.5288], ["N", 0.6667, 0.3333, 0.5288], ["N", 0.8333, 0.6667, 0.5288], ["N", 0.8333, 0.1667, 0.5288], ["Ga", 0.0, 0.5, 0.4871], ["Ga", 0.1667, 0.8333, 0.4871], ["Ga", 0.0, 0.0, 0.4871], ["Ga", 0.1667, 0.3333, 0.4871], ["Ga", 0.3333, 0.6667, 0.4871], ["Ga", 0.3333, 0.1667, 0.4871], ["Ga", 0.5, 0.5, 0.4871], ["Ga", 0.6667, 0.8333, 0.4871], ["Ga", 0.5, 0.0, 0.4871], ["Ga", 0.6667, 0.3333, 0.4871], ["Ga", 0.8333, 0.6667, 0.4871], ["Ga", 0.8333, 0.1667, 0.4871], ["N", 0.1667, 0.6667, 0.4734], ["N", 0.3333, 1.0, 0.4734], ["N", 0.1667, 0.1667, 0.4734], ["N", 0.3333, 0.5, 0.4734], ["N", 0.5, 0.8333, 0.4734], ["N", 0.5, 0.3333, 0.4734], ["N", 0.6667, 0.6667, 0.4734], ["N", 0.8333, 1.0, 0.4734], ["N", 0.6667, 0.1667, 0.4734], ["N", 0.8333, 0.5, 0.4734], ["N", 0.0, 0.8333, 0.4734], ["N", 1.0, 0.3333, 0.4734], ["Ga", 0.1667, 0.6667, 0.4317], ["Ga", 0.3333, 1.0, 0.4317], ["Ga", 0.1667, 0.1667, 0.4317], ["Ga", 0.3333, 0.5, 0.4317], ["Ga", 0.5, 0.8333, 0.4317], ["Ga", 0.5, 0.3333, 0.4317], ["Ga", 0.6667, 0.6667, 0.4317], ["Ga", 0.8333, 1.0, 0.4317], ["Ga", 0.6667, 0.1667, 0.4317], ["Ga", 0.8333, 0.5, 0.4317], ["Ga", 0.0, 0.8333, 0.4317], ["Ga", 1.0, 0.3333, 0.4317], ["N", 0.0, 0.5, 0.4181], ["N", 0.1667, 0.8333, 0.4181], ["N", 0.0, 0.0, 0.4181], ["N", 0.1667, 0.3333, 0.4181], ["N", 0.3333, 0.6667, 0.4181], ["N", 0.3333, 0.1667, 0.4181], ["N", 0.5, 0.5, 0.4181], ["N", 0.6667, 0.8333, 0.4181], ["N", 0.5, 0.0, 0.4181], ["N", 0.6667, 0.3333, 0.4181], ["N", 0.8333, 0.6667, 0.4181], ["N", 0.8333, 0.1667, 0.4181], ["Ga", 0.0, 0.5, 0.3764], ["Ga", 0.1667, 0.8333, 0.3764], ["Ga", 0.0, 0.0, 0.3764], ["Ga", 0.1667, 0.3333, 0.3764], ["Ga", 0.3333, 0.6667, 0.3764], ["Ga", 0.3333, 0.1667, 0.3764], ["Ga", 0.5, 0.5, 0.3764], ["Ga", 0.6667, 0.8333, 0.3764], ["Ga", 0.5, 0.0, 0.3764], ["Ga", 0.6667, 0.3333, 0.3764], ["Ga", 0.8333, 0.6667, 0.3764], ["Ga", 0.8333, 0.1667, 0.3764], ["N", 0.1667, 0.6667, 0.3628], ["N", 0.3333, 1.0, 0.3628], ["N", 0.1667, 0.1667, 0.3628], ["N", 0.3333, 0.5, 0.3628], ["N", 0.5, 0.8333, 0.3628], ["N", 0.5, 0.3333, 0.3628], ["N", 0.6667, 0.6667, 0.3628], ["N", 0.8333, 1.0, 0.3628], ["N", 0.6667, 0.1667, 0.3628], ["N", 0.8333, 0.5, 0.3628], ["N", 0.0, 0.8333, 0.3628], ["N", 1.0, 0.3333, 0.3628], ["H", 0.3333, 1.0, 0.341], ["H", 0.1667, 0.1667, 0.341], ["H", 0.3333, 0.5, 0.341], ["H", 0.5, 0.8333, 0.341], ["H", 0.6667, 0.6667, 0.341], ["H", 0.6667, 0.1667, 0.341], ["H", 0.8333, 0.5, 0.341], ["H", 0.0, 0.8333, 0.341], ["H", 1.0, 0.3333, 0.341], ["Ga", 0.0012, 0.5006, 0.0019], ["Ga", 0.166, 0.8323, 0.0011], ["Ga", 0.9996, 0.002, 0.0007], ["Ga", 0.167, 0.3324, 0.0007], ["Ga", 0.3335, 0.6703, 0.0013], ["Ga", 0.333, 0.1664, 0.0004], ["Ga", 0.5037, 0.5047, 0.9976], ["Ga", 0.6728, 0.8347, 0.9996], ["Ga", 0.5038, 0.0034, 0.0005], ["Ga", 0.6686, 0.3344, 0.9991], ["Ga", 0.8327, 0.6643, 0.0007], ["Ga", 0.8315, 0.166, 0.9997], ["N", 0.1665, 0.6669, 0.015], ["N", 0.3357, 0.0009, 0.0136], ["N", 0.1683, 0.1673, 0.0148], ["N", 0.3358, 0.5024, 0.0126], ["N", 0.5056, 0.8369, 0.013], ["N", 0.5013, 0.3362, 0.0119], ["N", 0.6677, 0.6666, 0.0139], ["N", 0.8338, 0.0021, 0.0139], ["N", 0.6661, 0.1686, 0.014], ["N", 0.8328, 0.4989, 0.0145], ["N", 0.9991, 0.8333, 0.0132], ["N", 0.9995, 0.3317, 0.0134], ["Ga", 0.1665, 0.6667, 0.056], ["Ga", 0.334, 0.0005, 0.0553], ["Ga", 0.1669, 0.1667, 0.0557], ["Ga", 0.3342, 0.5002, 0.0548], ["Ga", 0.5015, 0.8343, 0.0551], ["Ga", 0.5006, 0.3344, 0.0544], ["Ga", 0.6664, 0.6664, 0.0551], ["Ga", 0.8332, 0.0003, 0.0552], ["Ga", 0.6666, 0.1672, 0.0553], ["Ga", 0.8327, 0.4997, 0.0555], ["Ga", 0.9996, 0.8332, 0.0551], ["Ga", 0.9997, 0.3326, 0.0552], ["N", 0.0, 0.5, 0.069], ["N", 0.1667, 0.8333, 0.069], ["N", 0.0, 0.0, 0.069], ["N", 0.1667, 0.3333, 0.069], ["N", 0.3333, 0.6667, 0.069], ["N", 0.3333, 0.1667, 0.069], ["N", 0.5, 0.5, 0.069], ["N", 0.6667, 0.8333, 0.069], ["N", 0.5, 0.0, 0.069], ["N", 0.6667, 0.3333, 0.069], ["N", 0.8333, 0.6667, 0.069], ["N", 0.8333, 0.1667, 0.069], ["Ga", 0.0, 0.5, 0.1107], ["Ga", 0.1667, 0.8333, 0.1107], ["Ga", 0.0, 0.0, 0.1107], ["Ga", 0.1667, 0.3333, 0.1107], ["Ga", 0.3333, 0.6667, 0.1107], ["Ga", 0.3333, 0.1667, 0.1107], ["Ga", 0.5, 0.5, 0.1107], ["Ga", 0.6667, 0.8333, 0.1107], ["Ga", 0.5, 0.0, 0.1107], ["Ga", 0.6667, 0.3333, 0.1107], ["Ga", 0.8333, 0.6667, 0.1107], ["Ga", 0.8333, 0.1667, 0.1107], ["N", 0.1667, 0.6667, 0.1243], ["N", 0.3333, 1.0, 0.1243], ["N", 0.1667, 0.1667, 0.1243], ["N", 0.3333, 0.5, 0.1243], ["N", 0.5, 0.8333, 0.1243], ["N", 0.5, 0.3333, 0.1243], ["N", 0.6667, 0.6667, 0.1243], ["N", 0.8333, 1.0, 0.1243], ["N", 0.6667, 0.1667, 0.1243], ["N", 0.8333, 0.5, 0.1243], ["N", 0.0, 0.8333, 0.1243], ["N", 1.0, 0.3333, 0.1243], ["Ga", 0.1667, 0.6667, 0.166], ["Ga", 0.3333, 1.0, 0.166], ["Ga", 0.1667, 0.1667, 0.166], ["Ga", 0.3333, 0.5, 0.166], ["Ga", 0.5, 0.8333, 0.166], ["Ga", 0.5, 0.3333, 0.166], ["Ga", 0.6667, 0.6667, 0.166], ["Ga", 0.8333, 1.0, 0.166], ["Ga", 0.6667, 0.1667, 0.166], ["Ga", 0.8333, 0.5, 0.166], ["Ga", 0.0, 0.8333, 0.166], ["Ga", 1.0, 0.3333, 0.166], ["N", 0.0, 0.5, 0.1796], ["N", 0.1667, 0.8333, 0.1796], ["N", 0.0, 0.0, 0.1796], ["N", 0.1667, 0.3333, 0.1796], ["N", 0.3333, 0.6667, 0.1796], ["N", 0.3333, 0.1667, 0.1796], ["N", 0.5, 0.5, 0.1796], ["N", 0.6667, 0.8333, 0.1796], ["N", 0.5, 0.0, 0.1796], ["N", 0.6667, 0.3333, 0.1796], ["N", 0.8333, 0.6667, 0.1796], ["N", 0.8333, 0.1667, 0.1796], ["Ga", 0.0, 0.5, 0.2213], ["Ga", 0.1667, 0.8333, 0.2213], ["Ga", 0.0, 0.0, 0.2213], ["Ga", 0.1667, 0.3333, 0.2213], ["Ga", 0.3333, 0.6667, 0.2213], ["Ga", 0.3333, 0.1667, 0.2213], ["Ga", 0.5, 0.5, 0.2213], ["Ga", 0.6667, 0.8333, 0.2213], ["Ga", 0.5, 0.0, 0.2213], ["Ga", 0.6667, 0.3333, 0.2213], ["Ga", 0.8333, 0.6667, 0.2213], ["Ga", 0.8333, 0.1667, 0.2213], ["N", 0.1667, 0.6667, 0.235], ["N", 0.3333, 1.0, 0.235], ["N", 0.1667, 0.1667, 0.235], ["N", 0.3333, 0.5, 0.235], ["N", 0.5, 0.8333, 0.235], ["N", 0.5, 0.3333, 0.235], ["N", 0.6667, 0.6667, 0.235], ["N", 0.8333, 1.0, 0.235], ["N", 0.6667, 0.1667, 0.235], ["N", 0.8333, 0.5, 0.235], ["N", 0.0, 0.8333, 0.235], ["N", 1.0, 0.3333, 0.235], ["H", 0.3333, 1.0, 0.2567], ["H", 0.1667, 0.1667, 0.2567], ["H", 0.3333, 0.5, 0.2567], ["H", 0.5, 0.8333, 0.2567], ["H", 0.6667, 0.6667, 0.2567], ["H", 0.6667, 0.1667, 0.2567], ["H", 0.8333, 0.5, 0.2567], ["H", 0.0, 0.8333, 0.2567], ["H", 1.0, 0.3333, 0.2567], ["O", 0.9301, 0.4778, 0.6336], ["O", 0.9595, 0.7969, 0.8049], ["O", 0.9929, 0.7584, 0.7047], ["O", 0.1264, 0.0213, 0.7752], ["O", 0.7139, 0.0518, 0.9078], ["O", 0.3751, 0.7629, 0.9105], ["O", 0.2532, 0.4604, 0.7206], ["Ta", 0.1658, 0.1634, 0.9424], ["O", 0.2669, 0.9101, 0.8158], ["Ta", 0.7583, 0.4541, 0.662], ["O", 0.7246, 0.8035, 0.7906], ["O", 0.7044, 0.8213, 0.9612], ["Ta", 0.8358, 0.0749, 0.8741], ["O", 0.6969, 0.8317, 0.6369], ["O", 0.5202, 0.1363, 0.906], ["O", 0.9102, 0.0823, 0.7917], ["O", 0.6747, 0.3911, 0.8], ["Ta", 0.3927, 0.0509, 0.8766], ["O", 0.4491, 0.586, 0.7988], ["Ta", 0.6814, 0.6821, 0.9364], ["O", 0.3541, 0.1852, 0.6369], ["O", 0.9235, 0.3648, 0.8059], ["O", 0.6279, 0.5844, 0.8588], ["Sr", 0.204, 0.5065, 0.8152], ["O", 0.5233, 0.538, 0.9583], ["Ta", 0.0508, 0.8377, 0.8991], ["O", 0.7577, 0.2857, 0.7511], ["O", 0.9879, 0.5048, 0.963], ["O", 0.3836, 0.7312, 0.6364], ["O", 0.6755, 0.1417, 0.8013], ["Ta", 0.1528, 0.1982, 0.8745], ["O", 0.6977, 0.5116, 0.9141], ["O", 0.3064, 0.2915, 0.7894], ["O", 0.0835, 0.6291, 0.8294], ["O", 0.9829, 0.0519, 0.8558], ["O", 0.5619, 0.6896, 0.9086], ["O", 0.5972, 0.3038, 0.6829], ["O", 0.4943, 0.6221, 0.6855], ["O", 0.9945, 0.1969, 0.8971], ["O", 0.3881, 0.6367, 0.8569], ["Ta", 0.8063, 0.1511, 0.7696], ["Ta", 0.6788, 0.3951, 0.7594], ["O", 0.0397, 0.335, 0.6865], ["O", 0.1734, 0.322, 0.9616], ["O", 0.8474, 0.7743, 0.9082], ["O", 0.8191, 0.3404, 0.9154], ["O", 0.183, 0.8323, 0.9623], ["Sr", 0.3193, 0.5218, 0.9284], ["O", 0.6888, 0.3336, 0.9596], ["O", 0.8022, 0.1967, 0.8532], ["O", 0.0099, 0.0269, 0.9623], ["O", 0.1788, 0.6436, 0.6764], ["O", 0.8878, 0.8768, 0.7436], ["Ta", 0.0578, 0.4714, 0.6618], ["Ta", 0.104, 0.2658, 0.7164], ["O", 0.6886, 0.8884, 0.8645], ["Ta", 0.7667, 0.5839, 0.8766], ["Ta", 0.4987, 0.7827, 0.878], ["O", 0.3314, 0.6983, 0.9628], ["Ta", 0.4758, 0.1552, 0.6584], ["O", 0.4972, 0.0122, 0.6377], ["O", 0.5101, 0.5205, 0.6346], ["O", 0.2253, 0.1992, 0.7287], ["O", 0.8904, 0.4523, 0.6847], ["O", 0.708, 0.5708, 0.6867], ["O", 0.2112, 0.3405, 0.8494], ["Ta", 0.882, 0.0005, 0.6603], ["O", 0.6531, 0.3051, 0.6334], ["O", 0.5003, 0.0067, 0.9585], ["O", 0.791, 0.1524, 0.9617], ["O", 0.1519, 0.4295, 0.6329], ["O", 0.252, 0.2926, 0.91], ["O", 0.9428, 0.7428, 0.863], ["O", 0.3139, 0.1698, 0.8675], ["O", 0.9773, 0.2348, 0.7447], ["O", 0.814, 0.6323, 0.9613], ["Ta", 0.3289, 0.8257, 0.6621], ["O", 0.3101, 0.1593, 0.961], ["O", 0.7786, 0.5747, 0.7443], ["O", 0.5092, 0.1487, 0.8401], ["O", 0.7857, 0.6176, 0.6372], ["O", 0.7766, 0.4411, 0.856], ["Ta", 0.3007, 0.1724, 0.7634], ["O", 0.1793, 0.9024, 0.8657], ["Ta", 0.8323, 0.7275, 0.7159], ["Ta", 0.3372, 0.8521, 0.9418], ["O", 0.4991, 0.3161, 0.7474], ["O", 0.4443, 0.9175, 0.864], ["O", 0.263, 0.9206, 0.9114], ["O", 0.0019, 0.9845, 0.6365], ["O", 0.7853, 0.8289, 0.685], ["Ta", 0.8544, 0.499, 0.9387], ["O", 0.4163, 0.8019, 0.6975], ["O", 0.6826, 0.9892, 0.7553], ["O", 0.9947, 0.652, 0.914], ["O", 0.0964, 0.0224, 0.9093], ["O", 0.3651, 0.7055, 0.7556], ["Ta", 0.7681, 0.3111, 0.8261], ["O", 0.3645, 0.0052, 0.6817], ["O", 0.8466, 0.1256, 0.639], ["O", 0.4192, 0.0902, 0.7767], ["O", 0.5718, 0.6901, 0.7395], ["Sr", 0.4568, 0.3979, 0.8296], ["Ta", 0.4032, 0.6533, 0.7196], ["Ta", 0.6307, 0.6578, 0.6596], ["O", 0.1953, 0.8305, 0.6375], ["Ta", 0.461, 0.0158, 0.8079], ["O", 0.4926, 0.867, 0.8016], ["Ta", 0.0862, 0.7902, 0.8306], ["Ta", 0.6863, 0.1691, 0.9326], ["O", 0.9983, 0.0989, 0.6909], ["Ta", 0.5375, 0.7447, 0.7782], ["Ta", 0.9208, 0.9203, 0.7819]]}, "definitions": "The barrier for holes is the channel's valence edge less the insulator's, and that for electrons is the insulator's conduction edge less the channel's. By our own rule, the glass's valence edge passes over one filled level for every 20 anions, which in oxides usually puts it 0.2 to 0.7 eV under the highest, and with nitrogen can put it further. Its conduction edge passes over up to as many empty levels that are spread over fewer than ten atoms.", "run_times": ["r²SCAN and HSE06 on the channel's crystal (4 atoms): 11 s on 16 vCPUs (Intel Xeon).", "melt, quench and vibrations of the glass with PET-MAD, 6 runs (97 atoms): 2,061 to 2,220 s each on 4 vCPUs (AMD EPYC).", "r²SCAN relaxation of the glass in the DFT code, 6 runs (97 atoms): 237 to 556 s each on 16 vCPUs (AMD EPYC, Intel Xeon).", "levels of the glass in the DFT code, once with HSE06 and twice with dielectric-dependent PBE0, 6 runs (97 atoms): 220 to 418 s each on 16 vCPUs (AMD EPYC, Intel Xeon).", "melt and quench of the insulator on the channel with PET-MAD, 10 runs (281 atoms): 692 to 2,181 s each on 16 vCPUs (AMD EPYC, Intel Xeon).", "r²SCAN relaxation of the stack in the DFT code, 10 runs (371 atoms): 434 to 708 s each on 16 vCPUs (AMD EPYC, Intel Xeon)."]}